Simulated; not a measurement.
{"formula": "Ca2Ge3O8", "space_group": "C2/m", "property": "point defect", "of": {"defect": "Ca vacancy"}, "method": {"name": "HSE06 supercell at one k-point, with the atoms held where r²SCAN left them after a search in PBEsol, and corrected for its size", "program": "VASP 6.6.1, with our DFT code for the band gap and the permittivities, and pydefect 0.10.1 for the correction", "known_error": "This sort of defect wasn't checked systematically, but donors' levels deeper than 0.1 eV were 0.3 eV from measured ones on average, and anion vacancies' 0.5 eV; it binds localised holes less deeply than our study in r²SCAN, by up to 2 eV in the widest gaps."}, "notes": ["Charges from +4 to −2 were calculated, in a supercell of 78 atoms whose images lie 9.8 Å apart. There, at one mean-value k-point, away from Γ, VASP relaxed 50 defect structures with PBEsol, and then, with r²SCAN, the best at each charge that the defect held. A relaxation stops, often at its first step in the second functional, once it is predicted to gain under 4 meV more in the first or 8 meV in the second, and that gain is counted. One that runs out of steps may have up to 50 meV left. The size correction (after Kumagai and Oba) uses a static permittivity of 8.2 to 12.4 by axis.", "VASP then ran HSE06 on six of the defect's structures and on the perfect cell, with the atoms held. Those are the states that were stable in r²SCAN or might become so, and the hybrid hasn't tested any other charge. The valence-band top is the perfect cell's highest level, moved by r²SCAN's step from its k-point to the true top, and the gap of 5.1 eV is HSE06's by our DFT code.", "Each charge's spin was chosen at a k-point that splits degenerate levels, and in PBEsol unless another came close there, so a higher one may be the true one. Only the nearest neighbours are listed, so longer bonds may be left out.", "The remaining notes are on the crystal's structure and ground state.", "The gap in r²SCAN is typically 20 to 30% too narrow, by our tests."], "caution": "Some of these results are doubtful; see the notes after them.", "values": {"host_band_gap_eV": 5.06, "stable_charges": null, "transition_levels": [{"charges": "+3/+2", "above_valence_band_eV": 0.08, "below_conduction_band_eV": 4.98}, {"charges": "+2/+1", "above_valence_band_eV": 1.43, "below_conduction_band_eV": 3.63}, {"charges": "+1/-1", "above_valence_band_eV": null, "below_conduction_band_eV": null}, {"charges": "-1/-2", "above_valence_band_eV": 1.55, "below_conduction_band_eV": 3.51}]}, "structure": {"cell": {"a": 11.143, "b": 5.88, "c": 4.92, "beta": 110.17}, "sites": [["Ca", "4i", 0.2771, 0, 0.8354], ["Ge", "2a", 0, 0, 0], ["Ge", "4h", 0, 0.2642, 0.5], ["O", "4i", 0.0972, 0, 0.4031], ["O", "4i", 0.3948, 0, 0.5387], ["O", "8j", 0.0983, 0.2205, 0.8899]], "relaxed_in": "r²SCAN", "starting_structure": "a calculated one from the Open Quantum Materials Database"}, "ground_state": {"method": "r²SCAN", "program": "our DFT code", "energy_above_hull_meV_per_atom": 18, "magnetic_order": "none"}, "notes_on_the_results": {"notes": ["At a charge of 0 it was run only without spin, between two states that have spin. So a lower state there may have been missed, and the level that skips it isn't settled.", "As the Fermi level rises through the gap, the defect's charge seems to go from +3 to +2, then +1, then −1, then −2. (+3/+2) lies 0.08 eV above the valence-band top and 4.98 eV below the conduction-band bottom. (+2/+1) lies 1.43 eV above the valence-band top and 3.63 eV below the conduction-band bottom. (+1/−1) isn't settled, and came out 1.51 eV above the valence-band top and 3.55 eV below the conduction-band bottom. It takes more than one electron at once (negative U), and there the charge 0 lies 0.63 eV higher. (−1/−2) lies 1.55 eV above the valence-band top and 3.51 eV below the conduction-band bottom.", "Counting from the valence-band top, the study from r²SCAN's energies, in the same gap, has (+3/+2) at 0.68 eV; (+2/−1) unsettled at 1.24 eV; (−1/−2) at 2.07 eV. That study's energy at a charge of −1 isn't plain r²SCAN's, whose self-interaction tends to spread a carrier. The trapped hole's energy is taken from its orbital, as calculated in the same structure without that carrier.", "At a charge of −2, its 6 nearest O (at first 2.27 to 2.47 Å away) move about 0.1 Å outwards. At a charge of −1, with one unpaired electron and 82% of the atoms' spin on one O, its 6 nearest O (at first 2.27 to 2.47 Å away) move about 0.05 Å outwards. At a charge of +1, with one unpaired electron and 75% of the atoms' spin on one O, one O atom nearby moves 2.0 Å, into the empty site, and then has 1 O at 1.35 Å. At a charge of +2, with two unpaired electrons and 93% of the atoms' spin on two O, one O atom nearby moves 1.9 Å, into the empty site, and then has 1 O at 1.23 Å. At a charge of +3, with one unpaired electron and 68% of the atoms' spin on two O, one O atom nearby moves 1.9 Å, into the empty site, and then has 1 O at 1.23 Å.", "At a charge of +2, HSE06 leaves a force of 1.4 eV/Å, net of any in the perfect cell, on an atom, so that state might gain up to some tenths of an eV by relaxing. With self-interaction taken out, the study in r²SCAN traps a hole 2.07 eV from the valence-band top, at a charge of −1. Methods can differ by half an eV or more on such a carrier, even on one structure.", "At a charge of 0 or above, the vacancy's holes can bond the anions around it in many ways. So further starting structures brought those anions together, or moved one towards the empty site. The most promising new structures, if any, were also relaxed in r²SCAN, and count where it finds them clearly lower. A still lower one isn't ruled out. That near the valence-band top, and at so high a charge, (+3/+2) may not lie in the gap at all, given the error of the correction for the cell's size.", "In the study in r²SCAN, the last hole at a charge of +3 is bound hardly more deeply, if at all, than one that traps itself in the perfect crystal, which gains 0.81 eV with its self-interaction avoided. So it may belong or pass to the host, and that charge may not be stable. HSE06 often makes so wide a gap too narrow, by a few tenths of an eV or, in the widest, by over 2 eV, so levels may lie further from one edge or both than is given, and one just inside the true gap may be missed."]}, "run_times": {"this_property": ["Our DFT code, r²SCAN single point (13 atoms, 60 k-points): 5 s on 4 vCPUs (Intel Xeon).", "Our DFT code, HSE06 single point with band energies (13 atoms, 32 k-points, bands at 4 k-points): 42 s on 16 vCPUs (AMD EPYC).", "Our DFT code, r²SCAN single point with band energies (13 atoms, 135 k-points, bands at 4 k-points): 11 s on 4 vCPUs (AMD EPYC).", "Our DFT code, r²SCAN DFPT Γ-point phonons, permittivity and Born charges with their ground state (13 atoms, 60 k-points, further k-points of its own for the field's response): 46 s on 4 vCPUs (Intel Xeon 6975P-C).", "pydefect, finite-size charge corrections, 62 runs: 2 to 6 s each on 4 vCPUs, summing to 2.7 min.", "Its runs, timed or not, include those on the perfect crystal, and the semilocal search for the defect's structures."]}}